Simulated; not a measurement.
{"series": "Core levels after adsorption of ammonia and the methylamines on Ru(0001), with a quarter layer of O in hcp hollows (2×2)", "what_changes": "the number of methyl groups", "about": "These values are gathered from the members' own records, and the series may have further members that aren't given here. A pair of members is compared in the methods that have both. The methods disagree on it if two put it in opposite orders, each by more than any stated margin, and it's otherwise too close to tell if one is within that margin. Signs are counted likewise. A percentage is null where the mean size is within the margin. Agreement between methods doesn't show that they're right.", "quantities": [{"quantity": "N 1s binding energy from the Fermi level, in eV", "methods_and_checks": ["Plane-wave PAW DFT in VASP 6.6.1, as the difference of total energies with and without a core hole, corrected on a surface for the hole's periodic images. Each functional takes the same structure, which r²SCAN+rVV10 in our DFT code relaxed, mostly from a learned potential's proposal. Each element's binding energies are tied to one measured line, so the functionals' agreement on their size shows little, and it's their changes between members that test them. The runs have a frozen core, and on our test molecules r²SCAN's 2p shifts of Al, Si, P and S were on average 6 to 7% larger than all-electron PySCF's, by up to 0.6 eV, and some metals' were off by as large a share or more. A small shift whose initial- and final-state parts nearly cancel can be off by a larger one. A member with unlike atoms of an element gives the sort that its note names. Unless the quantity names an element, that atom can be of another element from one member to the next, as the one that binds comes first. Outside metals each face has its own zero, its vacuum level, so a change of binding energy between faces includes that of their potentials, and spectra wouldn't show it as it stands. Members can differ in their site and coverage, and their own records have the known errors."], "members": [{"member": "NH3", "note": "1s of N in NH3, bonded to 3 H, and to Ru of the surface", "r²SCAN": 400.11, "RPBE": 400.13, "PBEsol": 400.06}, {"member": "MeNH2", "note": "1s of N in MeNH2, bonded to 2 H and C, and to Ru of the surface; its sort is unchecked against measurements", "r²SCAN": 399.76, "RPBE": 399.8, "PBEsol": 399.77}, {"member": "HNMe2", "note": "1s of N in HNMe2, bonded to H and 2 C, and to Ru of the surface; its sort is unchecked against measurements", "r²SCAN": 399.75, "RPBE": 399.79, "PBEsol": 399.8}, {"member": "NMe3", "note": "1s of N in NMe3, bonded to 3 C, and to Ru of the surface; its sort is unchecked against measurements", "r²SCAN": 399.75, "RPBE": 399.81, "PBEsol": 399.88}], "agreement": {"margin": 0.1, "all methods": {"on_each_member's_sign": {"agree": 4, "disagree": 0}, "on_each_pair's_order": {"agree": 3, "disagree": 0, "too_close_to_tell": 3}}, "RPBE against r²SCAN": {"on_each_member's_sign": {"agree": 4, "disagree": 0}, "on_each_pair's_order": {"agree": 3, "disagree": 0, "too_close_to_tell": 3}, "mean_difference": 0.04, "mean_absolute_difference_as_percent_of_the_mean_size": 0.0, "mean_absolute_difference_in_changes_between_members_as_percent_of_their_mean_size": 11.0}, "PBEsol against r²SCAN": {"on_each_member's_sign": {"agree": 4, "disagree": 0}, "on_each_pair's_order": {"agree": 3, "disagree": 0, "too_close_to_tell": 3}, "mean_difference": 0.035, "mean_absolute_difference_as_percent_of_the_mean_size": 0.0, "mean_absolute_difference_in_changes_between_members_as_percent_of_their_mean_size": 53.2}}}, {"quantity": "shift of the named atom's line from the free molecule's, in eV", "methods_and_checks": ["Plane-wave PAW DFT in VASP 6.6.1, as the difference of total energies with and without a core hole, corrected on a surface for the hole's periodic images. Each functional takes the same structure, which r²SCAN+rVV10 in our DFT code relaxed, mostly from a learned potential's proposal. Each element's binding energies are tied to one measured line, so the functionals' agreement on their size shows little, and it's their changes between members that test them. The runs have a frozen core, and on our test molecules r²SCAN's 2p shifts of Al, Si, P and S were on average 6 to 7% larger than all-electron PySCF's, by up to 0.6 eV, and some metals' were off by as large a share or more. A small shift whose initial- and final-state parts nearly cancel can be off by a larger one. A member with unlike atoms of an element gives the sort that its note names. Unless the quantity names an element, that atom can be of another element from one member to the next, as the one that binds comes first. Outside metals each face has its own zero, its vacuum level, so a change of binding energy between faces includes that of their potentials, and spectra wouldn't show it as it stands. Members can differ in their site and coverage, and their own records have the known errors."], "members": [{"member": "NH3", "note": "1s of N in NH3, bonded to 3 H, and to Ru of the surface; counted from free NH3's N bonded to 3 H", "r²SCAN": -0.2, "RPBE": -0.37, "PBEsol": -0.16}, {"member": "MeNH2", "note": "1s of N in MeNH2, bonded to 2 H and C, and to Ru of the surface; counted from free MeNH2's N bonded to 2 H and C; its sort is unchecked against measurements", "r²SCAN": -0.12, "RPBE": -0.25, "PBEsol": -0.08}, {"member": "HNMe2", "note": "1s of N in HNMe2, bonded to H and 2 C, and to Ru of the surface; counted from free HNMe2's N bonded to H and 2 C; its sort is unchecked against measurements", "r²SCAN": 0.1, "RPBE": -0.03, "PBEsol": 0.14}, {"member": "NMe3", "note": "1s of N in NMe3, bonded to 3 C, and to Ru of the surface; counted from free NMe3's N bonded to 3 C; its sort is unchecked against measurements", "r²SCAN": 0.21, "RPBE": 0.1, "PBEsol": 0.27}], "agreement": {"margin": 0.1, "all methods": {"on_each_member's_sign": {"agree": 1, "disagree": 0, "too_close_to_tell": 3}, "on_each_pair's_order": {"agree": 5, "disagree": 0, "too_close_to_tell": 1}}, "RPBE against r²SCAN": {"on_each_member's_sign": {"agree": 2, "disagree": 0, "too_close_to_tell": 2}, "on_each_pair's_order": {"agree": 5, "disagree": 0, "too_close_to_tell": 1}, "mean_difference": -0.135, "mean_absolute_difference_as_percent_of_the_mean_size": 85.7, "mean_absolute_difference_in_changes_between_members_as_percent_of_their_mean_size": 12.4}, "PBEsol against r²SCAN": {"on_each_member's_sign": {"agree": 2, "disagree": 0, "too_close_to_tell": 2}, "on_each_pair's_order": {"agree": 5, "disagree": 0, "too_close_to_tell": 1}, "mean_difference": 0.045, "mean_absolute_difference_as_percent_of_the_mean_size": 28.6, "mean_absolute_difference_in_changes_between_members_as_percent_of_their_mean_size": 4.1}}}, {"quantity": "shift from the substrate's own line, of a surface atom that the species has changed, in eV", "methods_and_checks": ["Plane-wave PAW DFT in VASP 6.6.1, as the difference of total energies with and without a core hole, corrected on a surface for the hole's periodic images. Each functional takes the same structure, which r²SCAN+rVV10 in our DFT code relaxed, mostly from a learned potential's proposal. Each element's binding energies are tied to one measured line, so the functionals' agreement on their size shows little, and it's their changes between members that test them. The runs have a frozen core, and on our test molecules r²SCAN's 2p shifts of Al, Si, P and S were on average 6 to 7% larger than all-electron PySCF's, by up to 0.6 eV, and some metals' were off by as large a share or more. A small shift whose initial- and final-state parts nearly cancel can be off by a larger one. A member with unlike atoms of an element gives the sort that its note names. Unless the quantity names an element, that atom can be of another element from one member to the next, as the one that binds comes first. Outside metals each face has its own zero, its vacuum level, so a change of binding energy between faces includes that of their potentials, and spectra wouldn't show it as it stands. Members can differ in their site and coverage, and their own records have the known errors."], "members": [{"member": "NH3", "note": "3d5/2 of surface Ru bonded to 9 Ru, and to N of the species", "r²SCAN": -0.27, "RPBE": -0.25, "PBEsol": -0.22}, {"member": "MeNH2", "note": "3d5/2 of surface Ru bonded to 9 Ru, and to N of the species; its sort is unchecked against measurements", "r²SCAN": -0.28, "RPBE": -0.26, "PBEsol": -0.23}, {"member": "HNMe2", "note": "3d5/2 of surface Ru bonded to 9 Ru, and to N of the species; its sort is unchecked against measurements", "r²SCAN": -0.33, "RPBE": -0.31, "PBEsol": -0.28}, {"member": "NMe3", "note": "3d5/2 of surface Ru bonded to 9 Ru, and to N of the species; its sort is unchecked against measurements", "r²SCAN": -0.38, "RPBE": -0.36, "PBEsol": -0.31}], "agreement": {"margin": 0.1, "all methods": {"on_each_member's_sign": {"agree": 4, "disagree": 0}, "on_each_pair's_order": {"agree": 0, "disagree": 0, "too_close_to_tell": 6}}, "RPBE against r²SCAN": {"on_each_member's_sign": {"agree": 4, "disagree": 0}, "on_each_pair's_order": {"agree": 1, "disagree": 0, "too_close_to_tell": 5}, "mean_difference": 0.02, "mean_absolute_difference_as_percent_of_the_mean_size": 6.3, "mean_absolute_difference_in_changes_between_members_as_percent_of_their_mean_size": null}, "PBEsol against r²SCAN": {"on_each_member's_sign": {"agree": 4, "disagree": 0}, "on_each_pair's_order": {"agree": 0, "disagree": 0, "too_close_to_tell": 6}, "mean_difference": 0.055, "mean_absolute_difference_as_percent_of_the_mean_size": 17.5, "mean_absolute_difference_in_changes_between_members_as_percent_of_their_mean_size": null}}}, {"quantity": "C 1s binding energy from the Fermi level, in eV", "methods_and_checks": ["Plane-wave PAW DFT in VASP 6.6.1, as the difference of total energies with and without a core hole, corrected on a surface for the hole's periodic images. Each functional takes the same structure, which r²SCAN+rVV10 in our DFT code relaxed, mostly from a learned potential's proposal. Each element's binding energies are tied to one measured line, so the functionals' agreement on their size shows little, and it's their changes between members that test them. The runs have a frozen core, and on our test molecules r²SCAN's 2p shifts of Al, Si, P and S were on average 6 to 7% larger than all-electron PySCF's, by up to 0.6 eV, and some metals' were off by as large a share or more. A small shift whose initial- and final-state parts nearly cancel can be off by a larger one. A member with unlike atoms of an element gives the sort that its note names. Unless the quantity names an element, that atom can be of another element from one member to the next, as the one that binds comes first. Outside metals each face has its own zero, its vacuum level, so a change of binding energy between faces includes that of their potentials, and spectra wouldn't show it as it stands. Members can differ in their site and coverage, and their own records have the known errors."], "members": [{"member": "MeNH2", "note": "1s of C in MeNH2, bonded to 3 H and N; its sort is unchecked against measurements", "r²SCAN": 285.67, "RPBE": 285.69, "PBEsol": 285.55}, {"member": "HNMe2", "note": "1s of C in HNMe2, bonded to 3 H and N; its sort is unchecked against measurements", "r²SCAN": 285.45, "RPBE": 285.47, "PBEsol": 285.35}, {"member": "NMe3", "note": "1s of C in NMe3, bonded to 3 H and N; its sort is unchecked against measurements", "r²SCAN": 285.31, "RPBE": 285.33, "PBEsol": 285.23}], "agreement": {"margin": 0.1, "all methods": {"on_each_member's_sign": {"agree": 3, "disagree": 0}, "on_each_pair's_order": {"agree": 3, "disagree": 0}}, "RPBE against r²SCAN": {"on_each_member's_sign": {"agree": 3, "disagree": 0}, "on_each_pair's_order": {"agree": 3, "disagree": 0}, "mean_difference": 0.02, "mean_absolute_difference_as_percent_of_the_mean_size": 0.0, "mean_absolute_difference_in_changes_between_members_as_percent_of_their_mean_size": 0.0}, "PBEsol against r²SCAN": {"on_each_member's_sign": {"agree": 3, "disagree": 0}, "on_each_pair's_order": {"agree": 3, "disagree": 0}, "mean_difference": -0.1, "mean_absolute_difference_as_percent_of_the_mean_size": 0.0, "mean_absolute_difference_in_changes_between_members_as_percent_of_their_mean_size": 11.1}}}]}